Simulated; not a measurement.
{"material": "amorphous Ta₇₄Si₂₆", "nominal_atomic_percent": {"Si": 26.0, "Ta": 74.0}, "how_its_cells_were_made": "The learned potential PET-MAD-S 1.6 cooled 6 melts of about 100 atoms (starting temperature 3200 to 3400 K) at 36 to 38 K/ps, with its pressure corrected to DFT's, to 45% of their starting temperature, and then to 300 K in a few ps. VASP, in r²SCAN at one k-point, without spin, then relaxed each glass's atoms and volume at 0 K. So fast a quench leaves more disorder than a real glass has, and the composition may really crystallise or unmix.", "cell": "Number 6 of 6. One cell's values scatter about the glass's.", "atoms_in_the_cell": {"Si": 26, "Ta": 74}, "structure": {"method": "A learned potential's quench, relaxed in r²SCAN by VASP.", "cubic_cell_side_angstrom": 11.952, "positions_angstrom": {"Si": [[4.39, 0.13, 4.99], [0.22, 3.16, 4.69], [5.78, 1.34, 1.51], [2.67, 4.81, 2.46], [8.52, 9.74, 7.33], [0.01, 8.03, 8.88], [5.8, 11.65, 9.18], [8.78, 4.57, 6.88], [9.32, 2.02, 4.25], [0.45, 5.61, 5.43], [5.07, 1.99, 11.09], [6.0, 10.22, 4.41], [2.3, 0.22, 3.4], [3.35, 2.24, 7.81], [7.87, 8.28, 2.28], [9.35, 11.64, 3.19], [8.95, 10.33, 10.34], [3.34, 8.83, 2.49], [4.11, 6.78, 5.75], [11.17, 4.29, 0.4], [10.85, 10.15, 4.47], [4.13, 9.65, 9.99], [0.78, 11.41, 10.66], [3.7, 5.72, 10.58], [5.46, 4.27, 10.0], [10.74, 1.32, 9.46]], "Ta": [[5.1, 2.47, 5.87], [7.11, 3.51, 11.82], [1.21, 3.84, 7.3], [4.08, 4.83, 7.83], [11.67, 3.76, 9.69], [3.8, 6.74, 1.14], [6.64, 9.23, 9.23], [0.56, 1.88, 11.54], [4.91, 5.21, 3.57], [5.93, 2.21, 8.54], [9.34, 7.96, 9.18], [10.88, 2.04, 6.84], [4.24, 7.7, 8.31], [8.4, 9.37, 4.63], [1.5, 2.54, 2.51], [1.22, 9.68, 3.7], [6.25, 5.22, 6.04], [6.86, 6.02, 1.43], [2.64, 9.99, 0.22], [3.14, 1.17, 0.77], [4.14, 2.25, 3.32], [8.31, 1.56, 1.73], [1.65, 5.84, 9.07], [9.48, 11.77, 5.96], [11.42, 9.29, 11.27], [3.63, 9.44, 5.43], [2.12, 1.58, 5.63], [8.49, 0.33, 8.56], [10.94, 10.79, 8.66], [7.27, 5.66, 8.64], [10.02, 6.74, 1.62], [7.49, 0.65, 11.13], [6.91, 0.65, 4.06], [7.22, 10.76, 1.79], [5.52, 7.89, 3.57], [0.72, 11.55, 1.4], [11.1, 7.5, 4.27], [4.5, 3.99, 0.75], [0.91, 7.93, 1.47], [11.78, 0.57, 4.16], [3.26, 0.36, 10.03], [0.81, 11.06, 6.23], [1.62, 7.58, 6.65], [2.83, 3.26, 10.06], [5.56, 8.74, 0.69], [2.73, 4.34, 5.1], [7.89, 6.33, 4.03], [8.39, 8.17, 11.75], [8.73, 7.15, 6.52], [1.68, 4.91, 0.02], [6.78, 3.41, 3.16], [8.99, 5.41, 11.03], [10.93, 5.77, 7.75], [4.44, 11.1, 2.55], [9.07, 4.24, 1.94], [9.97, 4.62, 4.67], [10.91, 2.15, 2.1], [9.63, 2.48, 11.47], [0.11, 5.08, 2.81], [1.13, 1.05, 8.48], [2.3, 6.95, 3.9], [10.96, 8.91, 6.65], [11.47, 6.51, 10.91], [6.23, 8.43, 6.39], [1.79, 9.88, 8.65], [3.77, 11.6, 7.45], [6.05, 6.71, 10.81], [5.18, 11.3, 11.73], [2.17, 7.81, 10.71], [6.55, 11.42, 6.65], [10.06, 11.72, 0.32], [10.35, 9.47, 2.02], [8.77, 3.14, 9.0], [7.81, 2.28, 6.35]]}}, "density": {"method": "The volume that VASP's r²SCAN gave after the learned potential's quench.", "known_error": "Against 31 measured amorphous metals it was 3% high on average, and its root-mean-square error in a change was 9%.", "g_per_cm3": 13.7}, "resistivity": {"method": "Calculated by the Kubo–Greenwood formula, in r²SCAN without spin, by our plane-wave PAW DFT code, at 500 eV on a shifted 3×3×3 mesh. The formula's delta function is broadened to a half-width of 0.1 eV at 1/e of its height. The conductivity is averaged over the axes. The structure is VASP's relaxed one, with no thermal motion, so the temperature enters only by the Fermi function. Spin–orbit coupling, localisation beyond the cell, and a real sample's impurities, voids and surfaces are left out.", "known_error": "It narrowly missed our bar on 93 measured amorphous metals with under 40% of Mn, Fe and Co. It was about 10% low on average, and the root-mean-square error of the logarithm was 26% (32% among films), against 53% for one constant. By a split made afterwards, the 71 that are based on transition metals give 21% against 28%, with 83% of clearly different pairs in the right order, where our bar is 85%. All ten that measure over 300 µΩ cm came out at 0.4 to 0.7 of that. Only one of the 93 held nitrogen, and none was a boride or phosphide of an early transition metal.", "cautions": ["Some of these results are doubtful; see the notes after them."], "at_300_k_microohm_cm": 200.0, "at_other_broadenings_microohm_cm": {"0.05 eV": 202.0, "0.2 eV": 189.0, "0.4 eV": 176.0}, "notes_on_the_results": {"cautions": ["In this cell, the program found no broadening at which the conductivity is level at 300 K.", "The ten checked alloys that were calculated at over 200 µΩ cm came out at 0.5 to 1.4 of their measured values, and mostly too low."]}}, "density_of_states": {"method": "Our sums over the same levels, in r²SCAN without spin, by our plane-wave PAW DFT code, each broadened by exp(−x²/s²) with s = 0.15 eV, and counting both spins.", "known_error": "It wasn't checked against measurements. A measured Sommerfeld coefficient is larger than the bare one, by the electrons' coupling to vibrations and spins.", "at_the_fermi_level_per_ev_and_atom": 0.54}, "run_times": ["r²SCAN ground state and Kubo–Greenwood sums in our DFT code (100 atoms): 239 s on 16 vCPUs (AMD EPYC)."]}